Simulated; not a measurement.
{"formula": "Cu2HfTe2S", "space_group": "C2/m", "property": "point defect", "of": {"defect": "Te vacancy", "site": ["Te", "4i", 0.0689, 0, 0.7899]}, "method": {"name": "HSE06 supercell at one k-point, with the atoms held where r²SCAN left them after a search in PBEsol, and corrected for its size", "program": "VASP 6.6.1, with our DFT code for the band gap and the permittivities, our DFT code for the step to the valence-band top, and pydefect 0.10.1 for the correction", "known_error": "Seven anion vacancies' levels were 0.5 eV from measured ones on average; those tests had no host whose gap r²SCAN closes. Any check of this hybrid's levels against measurement, here or in the notes, used r²SCAN's step from the supercell's highest filled level to the valence-band top. None was repeated with the hybrid's own step, which is used here. That step is calculated in our DFT code, and is taken to be the same in VASP."}, "notes": ["The remaining notes are on the crystal's structure and ground state.", "r²SCAN puts Cu's and Ag's filled d levels too high, so such a compound's gap is typically 0.6 to 1.1 eV too narrow, and can close."], "caution": "Some of these results are doubtful; see the notes after them.", "structure": {"cell": {"a": 20.422, "b": 3.977, "c": 7.238, "beta": 103.85}, "sites": [["Cu", "4i", 0.0536, 0, 0.1445], ["Cu", "4i", 0.2872, 0, 0.5806], ["Hf", "4i", 0.3565, 0, 0.9692], ["Te", "4i", 0.0689, 0, 0.7899], ["Te", "4i", 0.2511, 0, 0.2164], ["S", "4i", 0.403, 0, 0.6972]], "relaxed_in": "r²SCAN", "starting_structure": "a calculated one from the Open Quantum Materials Database"}, "values": {"host_band_gap_eV": 0.4, "stable_charges": [2, 1, 0], "further_charges_may_be_stable": true, "transition_levels": [{"charges": "+2/+1", "above_valence_band_eV": 0.0, "below_conduction_band_eV": 0.4}, {"charges": "+1/0", "above_valence_band_eV": 0.05, "below_conduction_band_eV": 0.35}]}, "ground_state": {"method": "r²SCAN", "program": "our DFT code", "energy_above_hull_meV_per_atom": 53, "magnetic_order": "none"}, "notes_on_the_results": {"notes": ["Charges from +2 to −2 were calculated, in a supercell of 48 atoms whose images lie 10.8 Å apart. There, at one mean-value k-point, away from Γ, VASP relaxed twelve defect structures with PBEsol, and then, with r²SCAN, the best at each charge that the defect held. A relaxation stops, often at its first step in the second functional, once it is predicted to gain under 4 meV more in the first or 8 meV in the second, and that gain is counted. One that runs out of steps may have up to 50 meV left. The size correction (after Kumagai and Oba) uses a static permittivity of 10 to 26 by axis, from our DFT code's perturbation theory with r²SCAN. That functional gives this crystal a direct gap of only 0.38 eV, so the permittivity is a rough one, from a coarse k-mesh that avoids the points of high symmetry. Of two sites it is on the one that is lowest at a charge of +2, by 0.27 eV in PBEsol. Its other charges were started only there, and on another site its levels may differ.", "VASP then ran HSE06 on four of the defect's structures and on the perfect cell, with the atoms held. Those are the states that were stable in r²SCAN or might become so, and the hybrid hasn't tested any other charge. The valence-band top is the perfect cell's highest level, moved by HSE06's own step from its k-point to the true top, and the gap of 0.4 eV is HSE06's by our DFT code. Spin–orbit coupling is left out, and may narrow that gap by up to a few tenths of an eV. The step from the perfect cell's highest filled level to the valence-band top is 0.65 eV, by two HSE06 runs in our DFT code on r²SCAN's structures: the perfect supercell at its one k-point, and the crystal's own cell on a k-mesh. Having only one k-point shifts that level, usually downwards through the exact exchange, and counting the step from it cancels that error.", "As the Fermi level rises through the gap, the defect's charge goes from +2 to +1, then 0. (+2/+1) lies 0.00 eV above the valence-band top and 0.40 eV below the conduction-band bottom. (+1/0) lies 0.05 eV above the valence-band top and 0.35 eV below the conduction-band bottom. No negative state was found to be stable in the gap (though the crossing (0/−1) lies only 0.41 eV inside the conduction band).", "At a charge of +2, its 2 nearest Cu (at first 2.66 Å away) move by 0.3 to 0.6 Å outwards, and its 2 nearest Hf (at first 2.84 Å away) move about 0.35 Å outwards. At a charge of +1, with one unpaired electron and 65% of the atoms' spin on two Hf, its 2 nearest Cu (at first 2.66 Å away) move about 0.3 Å outwards, and its 2 nearest Hf (at first 2.84 Å away) move about 0.1 Å outwards. At a charge of 0, its 2 nearest Cu (at first 2.66 Å away) move about 0.15 Å inwards, and its 2 nearest Hf (at first 2.84 Å away) move about 0.05 Å inwards.", "That near the valence-band top, and at so high a charge, (+2/+1) may not lie in the gap at all, given the error of the correction for the cell's size.", "The study in r²SCAN has these doubts, which the hybrid hasn't tested. With the Fermi level at the conduction-band bottom, S on Te's site and a distant vacancy of S together cost 0.6 eV less, so there this vacancy may turn into such a pair.", "The charge +1 is stable by only 0.03 eV, which is within this method's error, so it may not be stable at all.", "Separate calculations, on this crystal or similar ones, suggest that, at a charge of +2, +1, 0, −1 or −2, the vacancy may have a lower structure than this search found, in which an atom of another element has left its own site for the empty one. So a level may be off by some tenths of an eV. The values and notes are for the structures that were found, which may persist behind a barrier that wasn't calculated."]}, "run_times": {"this_property": ["Our DFT code, r²SCAN single point, 2 runs (12 atoms): 11 s (36 k-points) and 32 s (150 k-points) on 4 vCPUs (Intel Xeon).", "Our DFT code, r²SCAN single point with band energies, 2 runs (12 atoms, 96 k-points): 9 s (bands at 31 k-points) and 17 s (bands at 138 k-points) on 16 vCPUs (Intel Xeon).", "Our DFT code, r²SCAN single point with band energies, 4 runs (12 atoms): from 24 s (96 k-points, bands at 13 k-points) to 30 s (96 k-points, bands at 26 k-points) on 4 vCPUs (Intel Xeon), summing to 1.8 min.", "Our DFT code, HSE06 single point with band energies, 3 runs (12 atoms, 80 k-points): from 5.5 min (bands at 2 k-points) to 8.9 min (bands at 10 k-points) on 16 vCPUs (Intel Xeon), summing to 21 min.", "Our DFT code, HSE06 single point (12 atoms, 80 k-points): 3.6 min on 16 vCPUs (Intel Xeon).", "Our DFT code, r²SCAN DFPT permittivity and Born charges with their ground state (12 atoms, 36 k-points): 6.4 min on 16 vCPUs (Intel Xeon).", "Our DFT code, r²SCAN DFPT Γ-point phonons with their ground state (12 atoms, 36 k-points): 25 min on 16 vCPUs (Intel Xeon).", "pydefect, finite-size charge corrections, 17 runs: 2 to 3 s each on 4 vCPUs (AMD EPYC), summing to 44 s.", "Our DFT code, HSE06 single point of the perfect supercell for the step to the valence-band top (48 atoms, 1 k-point): 38 s on 16 vCPUs (Intel Xeon).", "Our DFT code, HSE06 single point with band edges for the step to the valence-band top (12 atoms, 84 k-points): 58 s on 16 vCPUs (Intel Xeon).", "Its runs, timed or not, include those on the perfect crystal, and the semilocal search for the defect's structures."]}}